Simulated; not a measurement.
{"material": "amorphous Al₇₈La₂₂ oxide", "nominal_atomic_percent": {"Al": 31.2, "La": 8.8, "O": 60.0}, "how_its_cells_were_made": "The learned potential PET-MAD-S 1.6 cooled 6 melts of about 100 atoms (starting temperature 3400 to 4200 K) at 74 to 92 K/ps, with its pressure corrected to DFT's, to 45% of their starting temperature, and then to 300 K in a few ps. VASP, in r²SCAN+rVV10 without spin, then relaxed each glass's atoms and volume at 0 K. Springs kept the hot anions from pairing. So fast a quench leaves more disorder than a real glass has, and the composition may really crystallise or unmix.", "cell": "Number 1 of 6. One cell's values scatter about the glass's.", "atoms_in_the_cell": {"Al": 31, "La": 9, "O": 60}, "structure": {"method": "A learned potential's quench, last relaxed in r²SCAN+rVV10 by our DFT code.", "cubic_cell_side_angstrom": 10.667, "positions_angstrom": {"Al": [[4.6, 10.33, 9.87], [10.49, 1.2, 6.37], [8.48, 4.17, 4.97], [1.35, 9.69, 5.04], [7.13, 0.55, 2.26], [5.18, 2.26, 0.64], [2.74, 9.46, 7.4], [0.38, 6.46, 4.8], [2.29, 3.33, 10.66], [5.55, 6.37, 2.74], [2.75, 5.09, 5.07], [6.12, 5.09, 0.33], [0.73, 5.52, 9.15], [10.05, 8.63, 6.88], [0.56, 6.03, 1.27], [8.81, 5.53, 2.7], [0.93, 2.4, 8.64], [8.57, 6.69, 10.39], [0.36, 8.35, 9.42], [5.5, 5.0, 5.86], [9.55, 0.82, 2.95], [3.77, 4.63, 8.46], [7.91, 6.32, 7.25], [9.79, 8.66, 1.44], [1.45, 2.0, 3.87], [2.55, 7.51, 2.95], [6.65, 2.14, 9.04], [9.23, 3.48, 7.66], [8.99, 0.05, 8.24], [2.03, 7.03, 7.41], [6.59, 8.54, 0.69]], "La": [[4.41, 10.08, 3.78], [8.17, 8.57, 4.27], [1.66, 0.2, 1.26], [5.9, 8.56, 7.38], [3.65, 1.82, 6.78], [7.06, 1.36, 5.93], [4.53, 3.14, 3.39], [3.65, 7.31, 10.5], [9.14, 3.18, 0.7]], "O": [[0.28, 7.09, 7.95], [6.56, 9.56, 2.12], [4.29, 7.63, 2.91], [10.4, 6.61, 10.28], [5.85, 6.96, 0.9], [5.49, 1.11, 10.06], [6.69, 3.84, 5.31], [9.89, 9.78, 2.75], [1.36, 1.93, 6.99], [8.0, 0.63, 3.83], [4.84, 5.3, 9.68], [6.39, 3.31, 10.63], [0.01, 8.19, 5.12], [8.27, 3.85, 3.2], [4.47, 5.4, 4.43], [2.45, 5.85, 8.65], [5.7, 1.5, 2.13], [2.09, 8.5, 8.97], [8.32, 8.29, 0.47], [3.56, 9.91, 0.53], [7.71, 6.64, 8.93], [5.63, 2.53, 7.67], [0.2, 1.93, 2.6], [3.56, 2.77, 1.0], [9.55, 5.62, 4.46], [8.69, 4.88, 6.75], [5.02, 1.45, 4.92], [5.69, 8.95, 9.87], [5.31, 4.81, 1.91], [6.26, 9.56, 5.39], [2.79, 3.2, 8.93], [6.24, 6.35, 6.65], [2.07, 9.1, 3.5], [3.01, 10.25, 5.73], [10.28, 4.72, 1.86], [2.31, 3.41, 4.57], [8.17, 3.04, 8.94], [0.3, 9.2, 0.3], [1.95, 7.16, 1.35], [7.95, 5.39, 0.74], [9.93, 7.1, 2.22], [0.54, 0.69, 4.79], [9.68, 9.18, 8.64], [1.03, 9.49, 6.86], [2.8, 1.16, 3.14], [0.05, 4.01, 8.53], [3.96, 10.42, 8.23], [10.08, 1.42, 8.26], [9.29, 10.45, 6.45], [1.05, 2.07, 10.4], [9.33, 2.63, 5.99], [7.32, 0.5, 8.3], [3.94, 4.53, 6.69], [1.81, 6.13, 3.75], [1.49, 4.88, 0.09], [3.52, 7.88, 6.97], [8.44, 7.85, 6.55], [7.24, 6.61, 3.29], [8.56, 1.05, 1.39], [1.54, 5.91, 6.1]]}}, "density": {"method": "The volume that VASP's r²SCAN+rVV10 gave after the learned potential's quench.", "known_error": "It was 4% from the measured density (root mean square) in 45 oxide glasses and dense films.", "g_per_cm3": 4.17}, "thermal_conductivity": {"method": "Calculated by the harmonic theory of Allen and Feldman, in r²SCAN+rVV10 without spin, by our plane-wave PAW DFT code. That relaxed the cell's atoms again at its volume, to 0.003 eV/Å, and found its force constants by perturbation theory, at 500 eV and Γ. They were interpolated to 4×4×4 wavevectors, with the long-ranged forces of the Born charges. A mode's diffusivity sums its couplings to the others by the heat flux, and we gave that sum's delta function a Gaussian's standard deviation of 1.3 meV, which is four spacings of the lower half of the modes. The modes have Bose–Einstein statistics, and the structure is frozen at every temperature. Anharmonicity, the long free paths of sound waves, any electrons' heat and a film's interfaces are left out.", "known_error": "It usually reads low, and it failed its check on films. For about 55 bulk oxide glasses at room temperature, it gave a median 0.8 of the measured value, and 0.65 to 1.1 for eight in ten. About a quarter of those were measured as diffusivities, which we multiplied by our own heat capacities. For 19 oxide and nitride films the median was 0.8 too, but that range was 0.5 to 1.6, and it predicted the changes between one laboratory's films no better than assuming none. In–Zn and In–Ga–Zn oxides read 0.45 to 0.75, and no oxide of Hf or Zr could be checked. Other temperatures are nearly unchecked, and the cold values can be much lower still, as Si₃N₄'s was at 100 K.", "at_300_k_w_per_m_k": 1.05, "along_x_y_and_z_at_300_k_w_per_m_k": [1.1, 1.01, 1.03], "by_temperature_w_per_m_k": {"100 K": 0.442, "150 K": 0.663, "200 K": 0.832, "250 K": 0.956, "300 K": 1.05, "400 K": 1.16, "500 K": 1.23, "600 K": 1.27}}, "dielectric_response": {"method": "Perturbation theory in r²SCAN+rVV10 by our DFT code, on a shifted 2×2×2 mesh, with the ions' part from the harmonic modes at Γ. One soft mode can dominate that part in a cell.", "known_error": "These weren't themselves checked against measurements. In 356 oxide cells both constants were a median 2% above those of a method in VASP, whose static constant erred by about 25% against measured oxides. That one was 1.6 to 1.8 times too high for five of nine films with much La or Zr, and only 0.4 to 0.6 of the four highest measured constants, those of Nb₂O₅, SrTa₂O₆, LaLuO₃ and a bismuth borate.", "electronic_dielectric_constant": 3.21, "static_dielectric_constant": 13.7, "mean_born_charges_e": {"Al": 2.76, "La": 3.92, "O": -2.01}}, "run_times": ["r²SCAN+rVV10 relaxation, perturbation theory with a field and Allen–Feldman sums in our DFT code (100 atoms): 395 s on 16 vCPUs (AMD EPYC)."]}